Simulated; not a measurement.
{"formula": "LaGaTeO6", "space_group": "P-31c", "property": "surface energy and band edges", "of": {"face": "(1 0 -1 1)", "terminations": ["O, with La at 0.63 Å beneath it as cut", "O, with Ga at 0.25 Å and O at 0.86 Å beneath it as cut"]}, "method": {"name": "r²SCAN on a slab", "program": "dft"}, "notes": ["The cut isn't flat, but goes round some atoms.", "The cut breaks 6.8 La–O (2.46 Å), 5.1 Ga–O (1.99 Å) and 1.7 Te–O (1.93 Å) bonds per nm², for the two new faces together.", "The slab's two sides differ, so its energy and stress are their means, and any pair of numbers is in the order of the terminations.", "The slab is bare and stoichiometric. A learned potential (PET-OMat) chose its cut.", "The values leave out spin–orbit coupling.", "The remaining notes are on the crystal's structure and ground state.", "The gap in r²SCAN is typically 20 to 30% too narrow, by our tests."], "caution": "Some of these results are doubtful; see the notes after them.", "values": {"mean_surface_energy_J_per_m2": null, "ionisation_energy_eV": null, "electron_affinity_eV": null}, "structure": {"cell": {"a": 5.154, "c": 10.475}, "sites": [["La", "2b", 0, 0, 0], ["Ga", "2c", "1/3", "2/3", 0.25], ["Te", "2d", "2/3", "1/3", 0.25], ["O", "12i", 0.0083, 0.3773, 0.646]], "relaxed_in": "r²SCAN", "starting_structure": "a calculated one from the Alexandria database", "slab": {"atoms": 90, "thickness_A": 20.5, "surface_cell": {"a": 5.15, "b": 11.67, "gamma": 77.2}}}, "ground_state": {"method": "r²SCAN", "program": "dft", "energy_above_hull_meV_per_atom": 0, "magnetic_order": "none"}, "notes_on_the_results": {"notes": ["As cut, the slab has an electric field inside, from a polar cut or from charge that passes between its sides, and it wasn't relaxed. Another termination of this face needn't have one. Such a field tilts a slab's levels, and makes its energy depend on its thickness. So its figures are unreliable, and none is given as a value."], "on_the_method": {"known_error": "None applies, since it gives no value."}}, "run_times": {"this_property": ["The learned potential PET-OMat, first guess at the structure, which DFT may not use (18 atoms): 10 s on 4 vCPUs (Intel Xeon).", "The learned potential PET-OMat, screening and relaxations of candidate slabs, 3 runs (at most 128 atoms): from 2.3 min (1 face) to 13 min (13 faces) on 16 vCPUs (AMD EPYC), summing to 20 min.", "r²SCAN relaxation in a fixed cell, 2 runs (cell with vacuum): 6 s (72 atoms, 8 k-points, 6 steps) and 6 s (108 atoms, 4 k-points, 7 steps) on one H100 GPU.", "r²SCAN relaxation in a fixed cell, 3 runs (cell with vacuum): from 74 s (90 atoms, 8 k-points, 8 steps) to 2.7 min (108 atoms, 8 k-points, 7 steps) on 16 vCPUs (Intel Xeon), summing to 6.4 min.", "r²SCAN relaxation in a fixed cell (54 atoms, 8 k-points, cell with vacuum, 7 steps): 1.9 min on 4 vCPUs (Intel Xeon Platinum 8488C).", "r²SCAN single point, 7 runs: from 15 s (18 atoms, 64 k-points) to 4.5 min (108 atoms, 4 k-points, cell with vacuum) on 4 vCPUs (Intel Xeon), summing to 8.1 min.", "r²SCAN single point, 9 runs: from 9 s (54 atoms, 6 k-points, cell with vacuum) to 7.5 min (90 atoms, 55 k-points, cell with vacuum) on 16 vCPUs, summing to 14 min.", "r²SCAN single point with band energies, 3 runs (cell with vacuum): from 81 s (90 atoms, 8 k-points, bands at 22 k-points) to 4.3 min (180 atoms, 4 k-points, bands at 14 k-points) on 16 vCPUs (Intel Xeon), summing to 7.8 min.", "r²SCAN single point with band energies (18 atoms, 32 k-points, bands at 1 k-point): 10 s on 4 vCPUs (Intel Xeon).", "HSE06 single point with band energies (18 atoms, 32 k-points, bands at 1 k-point): 23 s on 16 vCPUs (AMD EPYC).", "HSE06 single point, 3 runs (cell with vacuum): from 2.0 min (54 atoms, 6 k-points) to 5.7 min (108 atoms, 4 k-points) on 16 vCPUs (Intel Xeon), summing to 9.8 min.", "Together these used 16 vCPU-hours and 11 s of an H100.", "These runs were for 4 cuts of its faces together."]}}